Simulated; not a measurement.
{"formula": "AgScS2", "space_group": "P-3m1", "property": "Seebeck coefficient against doping and temperature", "of": {"carriers": "electrons"}, "method": {"name": "Boltzmann equation at a constant relaxation time, on r²SCAN's bands with spin–orbit coupling", "program": "The DFT code and BoltzTraP2 26.3.1", "known_error": "In our only tests with gaps over 1 eV in r²SCAN, on three oxides and TiCoSb, whose gaps reach 2.2 eV, it fell short of all 14 measured coefficients, typically by a third."}, "notes": ["Each mass is that of one parabolic band with as many electrons and the same conductivity or Seebeck coefficient.", "The values without an axis are for grains of all orientations side by side.", "While one sign of carrier conducts, the coefficient depends on how the relaxation time changes with energy, and not on its length. The second set of values has scattering in proportion to the density of states, which in doped crystals missed measurements by more, nearly always falling short, and sometimes had the wrong sign.", "Doping only moves the Fermi level in the static crystal's bands, which is crude at 10²¹ per cm³. Phonon drag and polarons are left out, and whether the crystal can be so doped or so heated isn't calculated.", "The remaining notes are on the crystal's structure and ground state.", "r²SCAN puts Cu's and Ag's filled d levels too high, so such a compound's gap is typically 0.6 to 1.1 eV too narrow, and can close."], "caution": "Some of these results are doubtful; see the notes after them.", "structure": {"cell": {"a": 3.718, "c": 6.434}, "sites": [["Ag", "1a", 0, 0, 0], ["Sc", "1b", 0, 0, 0.5], ["S", "2d", "1/3", "2/3", 0.2739]], "relaxed_in": "r²SCAN", "starting_structure": "a calculated one from the Open Quantum Materials Database"}, "values": {"net_doping_per_cm3": [1e+18, 1e+19, 1e+20, 1e+21], "seebeck_coefficient_microvolt_per_K": {"300 K": [-532, -336, -156, -51], "600 K": [-633, -436, -245, -101], "900 K": [-682, -501, -307, -143]}, "seebeck_coefficient_with_scattering_by_density_of_states_microvolt_per_K": {"300 K": [-478, -283, -108, -15], "600 K": [-568, -371, -181, -41], "900 K": [-614, -426, -233, -73]}, "seebeck_coefficient_by_axis_microvolt_per_K": {"a": {"300 K": [-534, -338, -158, -54], "600 K": [-638, -441, -250, -107], "900 K": [-694, -509, -316, -152]}, "c": {"300 K": [-526, -330, -149, -39], "600 K": [-618, -420, -229, -75], "900 K": [-641, -473, -278, -104]}}, "conductivity_over_relaxation_time_1e18_per_ohm_m_s": {"300 K": [0.047, 0.46, 4.4, 35], "600 K": [0.041, 0.41, 4.0, 33], "900 K": [0.037, 0.37, 3.6, 32]}, "conductivity_over_relaxation_time_by_axis_1e18_per_ohm_m_s": {"a": {"300 K": [0.051, 0.51, 4.9, 41], "600 K": [0.047, 0.46, 4.5, 40], "900 K": [0.043, 0.43, 4.2, 39]}, "c": {"300 K": [0.037, 0.37, 3.5, 23], "600 K": [0.031, 0.31, 2.9, 20], "900 K": [0.025, 0.25, 2.4, 18]}}, "undoped_seebeck_coefficient_microvolt_per_K": {"600 K": 154, "900 K": 146}, "undoped_seebeck_coefficient_with_scattering_by_density_of_states_microvolt_per_K": {"600 K": 68, "900 K": -59}, "undoped_seebeck_coefficient_by_axis_microvolt_per_K": {"a": {"600 K": 21, "900 K": 10}, "c": {"600 K": 440, "900 K": 427}}, "undoped_conductivity_over_relaxation_time_1e18_per_ohm_m_s": {"600 K": 5.3e-05, "900 K": 0.007}, "undoped_conductivity_over_relaxation_time_by_axis_1e18_per_ohm_m_s": {"a": {"600 K": 5.4e-05, "900 K": 0.007}, "c": {"600 K": 5e-05, "900 K": 0.0068}}, "undoped_carriers_of_each_sign_per_cm3": {"600 K": 590000000000000.0, "900 K": 8.4e+16}, "fermi_level_above_the_conduction_band_bottom_eV": {"300 K": [-0.09, -0.03, 0.04, 0.22], "600 K": [-0.25, -0.13, 0.0, 0.2], "900 K": [-0.43, -0.25, -0.07, 0.17]}, "conductivity_mass_in_electron_masses": {"300 K": [0.61, 0.61, 0.64, 0.81], "600 K": [0.68, 0.69, 0.7, 0.84], "900 K": [0.76, 0.77, 0.78, 0.89]}, "seebeck_mass_in_electron_masses": {"300 K": [1.3, 1.4, 1.4, 1.7], "600 K": [1.5, 1.5, 1.5, 1.8], "900 K": [1.6, 1.6, 1.7, 1.9]}, "highest_power_factor_over_relaxation_time_1e10_W_per_m_K2_s": {"300 K": 11, "600 K": 34, "900 K": 65}, "doping_at_that_power_factor_per_cm3": {"300 K": 2e+20, "600 K": 1e+21, "900 K": 1e+21}, "seebeck_coefficient_at_that_power_factor_microvolt_per_K": {"300 K": -129, "600 K": -101, "900 K": -143}, "gap_of_these_bands_eV": 1.26}, "ground_state": {"method": "r²SCAN", "program": "dft", "energy_above_hull_meV_per_atom": 0, "magnetic_order": "none"}, "notes_on_the_results": {"notes": ["The undoped crystal's own electrons and holes change the coefficient by 10 μV/K or more up to 10¹⁸ per cm³ at 900 K, and the second set's often at heavier doping and lower temperature too. Those values hang on the gap, and on giving electrons and holes the same relaxation time. r²SCAN usually makes a gap too narrow. HSE06 gives these bands a gap of 1.91 eV.", "The bands have a gap of 1.26 eV, against a gap of 1.28 eV without spin–orbit coupling.", "Within 0.3 eV of their bottom, the conduction bands have minima at L (3 valleys). Valleys with a barrier of under 15 meV between them count as one. Where two bands cross, the interpolation can make the crossing look like a valley.", "The sums count the calculated bands' states within 1.2 eV of the band edges, with BoltzTraP2's limit on the Fermi function's argument (fd._FD_XMAX) set to 60. For the second set, our script finds the mean squared velocity at each energy in bins of 0.005 meV, on up to eight randomly shifted k-meshes.", "BoltzTraP2 interpolated the bands from 440 k-points that symmetry leaves distinct, and misses further points near the edges by about 2 meV. As a check, the sums were repeated with those further points in the interpolation, with other random shifts. That changes the given tables of Seebeck coefficients and conductivities by 2% or less, with a coefficient's size taken as at least 86 μV/K and at most 500.", "The undoped values hang on the gap, and the coefficient above all on the assumption that electrons and holes have the same relaxation time. At 900 K the two sets disagree even in its sign, so the bands alone don't settle it. At 600 and 900 K they hold only for a perfect crystal, since a real one's defects can outnumber so few carriers. At 300 K so few carriers cross the gap that they aren't given.", "The highest power factor is sought among the dopings of 10¹⁷ to 10²¹ per cm³ that give the coefficient the carriers' own sign, and leave the Fermi level within 0.5 eV of the gap. At 600 and 900 K it is still rising at one of those limits."]}, "run_times": {"this_property": ["r²SCAN+SOC single point with band energies (4 atoms, 144 k-points, bands at 69 k-points): 11 s on 4 vCPUs (AMD EPYC).", "r²SCAN+SOC single point with band energies, 2 runs (4 atoms, 144 k-points): 9 s (bands at 209 k-points) and 9 s (bands at 202 k-points) on 16 vCPUs (AMD EPYC).", "BoltzTraP2, band interpolation and Boltzmann transport, 2 runs (4 atoms, 5 bands): 13 s (480 irreducible k-points) and 15 s (440 irreducible k-points) on 4 vCPUs (AMD EPYC).", "BoltzTraP2, band interpolation and search for valleys (4 atoms, 5 bands, 440 irreducible k-points): 6 s on 4 vCPUs (AMD EPYC).", "Together these used 7.8 vCPU-minutes."]}}